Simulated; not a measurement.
{"formula": "Ag2HgSiS4", "space_group": "Pmn2_1", "property": "lattice thermal conductivity", "of": {"temperature_K": 300}, "method": {"name": "the phonons' Boltzmann equation with three-phonon, four-phonon and isotope scattering, and wave-like tunnelling between branches, on forces from r²SCAN", "program": "The DFT code, phono3py 4.13 and FourPhonon 1.3, with our own scripts for the force constants", "known_error": "In our tests near 300 K, some in PBEsol, crystals that were too anharmonic for this method or had imaginary modes came out at 0.3 to 4 times the measured value."}, "notes": ["The crystal is taken as perfectly ordered, and any mixing of its elements on one kind of site, as in a solid solution, would usually lower the conductivity, and greatly if their masses differ widely.", "Wavevectors q are in the reciprocal axes of the conventional cell.", "The values leave out spin–orbit coupling.", "The remaining notes are on the crystal's structure and ground state.", "r²SCAN puts Cu's and Ag's filled d levels too high, so such a compound's gap is typically 0.6 to 1.1 eV too narrow, and can close."], "caution": "Some of these results are doubtful; see the notes after them.", "values": {"conductivity_W_per_m_K": null}, "structure": {"cell": {"a": 7.665, "b": 7.04, "c": 6.636}, "sites": [["Ag", "4b", 0.2412, 0.1707, 0], ["Hg", "2a", 0, 0.3673, 0.4858], ["Si", "2a", 0, 0.6756, 0.9825], ["S", "2a", 0, 0.3913, 0.8726], ["S", "2a", 0, 0.6852, 0.3037], ["S", "4b", 0.2252, 0.827, 0.8778]], "relaxed_in": "r²SCAN", "starting_structure": "a guess, made by putting other elements into another crystal's structure, and relaxing or resizing it with learned potentials"}, "ground_state": {"method": "r²SCAN", "program": "dft", "energy_above_hull_meV_per_atom": 0, "magnetic_order": "none"}, "notes_on_the_results": {"notes": ["The conductivity isn't settled, since at 300 K the calculated widths of its phonons are on average 8.2% of their frequencies, and we trust this perturbation theory only up to 8%. The fitted force constants give no imaginary phonon.", "The solution itself came to 0.43 W/(m K), as a mean over directions. That and the figures below may be far off, and count as no values. In our tests, crystals that were too anharmonic mostly came out at 0.4 to 0.9 times their measured conductivities, but CuI at 4 times. The force constants were fitted to the forces in 86 randomly displaced supercells, with Born charges found by perturbation theory with r²SCAN.", "By direction, the solution came to 0.50 W/(m K) along a, 0.34 along b and 0.44 along c.", "The heat capacity is 1.67 MJ/(m³ K). In displacements as large as classical thermal motion's, the cubic forces are 22% of the harmonic ones. The strongest bonds set that figure, which says little of a loosely held atom. Over all the modes, most of which carry little heat, the phonons' widths are on average 8.2% of their frequencies. Four-phonon collisions make 29% of the scattering of those that carry the heat.", "Half of the heat is carried by phonons below 19 cm⁻¹, and nine tenths below 145, in a spectrum that reaches 533 and whose widest gap runs from 290 to 384. Half is carried by free paths of over 15 nm, in modes that hold 0.28% of the heat capacity. Half is carried by phonons that are faster than 1.3 km/s, and half by those that live longer than 10 ps. These medians follow whichever modes still carry the heat, so more scattering can raise them.", "By frequency, in steps of 20 cm⁻¹ from zero, the shares of the heat are 52, 22, 7, 4, 3, 0, 1, 3, 2 and 1%, with 5% above 200. By branch, counted from the lowest at each wavevector, the first 6 carry 26, 33, 3, 6, 2 and 2%, and the other 42 together 28%.", "These are the 8 modes with the largest shares of the heat on this mesh of 441 wavevectors, each with its number of equivalent wavevectors, its frequency, speed and lifetime, and their joint share: branch 2 at q = (1/7, 0, 0), ×2, 11 cm⁻¹, 1.7 km/s, 77 ps, 8.7%; branch 2 at q = (0, 1/7, 1/9), ×4, 15 cm⁻¹, 2.0 km/s, 18 ps, 4.7%; branch 1 at q = (1/7, 0, 0), ×2, 9 cm⁻¹, 1.5 km/s, 46 ps, 4.2%; branch 4 at q = (0, 1/7, 0), ×2, 24 cm⁻¹, 3.0 km/s, 10 ps, 4.0%; branch 2 at q = (1/7, 0, 1/9), ×4, 16 cm⁻¹, 1.9 km/s, 16 ps, 3.4%; branch 1 at q = (1/7, 0, 1/9), ×4, 12 cm⁻¹, 1.4 km/s, 26 ps, 3.3%; branch 1 at q = (0, 1/7, 0), ×2, 10 cm⁻¹, 1.3 km/s, 41 ps, 2.9%; branch 2 at q = (1/7, 1/7, 0), ×4, 15 cm⁻¹, 1.3 km/s, 26 ps, 2.9%. The modes nearest Γ also stand for the longer waves that the mesh misses, so their shares, and those of the lowest frequencies, depend on the mesh. The four-phonon rates are sampled at random, so the lifetime and share of a mode that is scattered mostly that way can be far off.", "It would be 34% higher without four-phonon scattering, the same with one isotope of each element, and the same by relaxation times, which treat every collision as resisting the flow. Tunnelling between modes gives 40% of it, or 0.17 W/(m K), which is left out of the shares of the heat above. Our own correction for the longest sound waves, which phono3py's mesh samples poorly, gives 12% of the conductivity. In grains of 100 nm, whose walls scatter every phonon, it is 0.37 W/(m K), or 86% as much. Of the heat in those grains, tunnelling aside, half is carried below 22 cm⁻¹ and nine tenths below 156, and the lowest three branches carry 55%. With the bulk crystal's tunnelling, the conductivity within such a grain is 0.41 W/(m K) along a, 0.31 along b and 0.39 along c. Tunnelling isn't calculated again for the mean values without four-phonon scattering, with one isotope of each element and in grains, but is held at 0.17 W/(m K).", "By the fitted force constants, the lowest optical mode at Γ is 23 cm⁻¹, moving the atoms mostly along a, with 50% of its kinetic energy on Hg and 42% on Ag; and the lowest mode of the waves that double the cell, at q = (0, 1/2, 0), is 19 cm⁻¹, moving the atoms mostly along a, with 84% of its kinetic energy on Hg. Under 40 cm⁻¹ the fit can be off by tens of cm⁻¹, and can hide a weak instability.", "At 300 K its phonons are strongly damped. Heat then also shifts their frequencies, which is left out, and can change the value by a third or more.", "A separate calculation of its harmonic spectrum, by frozen waves, found no imaginary mode at its own wavevectors."]}, "run_times": {"this_property": ["Drawing of randomly displaced supercells: 1 s on 4 vCPUs (AMD EPYC).", "r²SCAN single point, 90 runs: from 10 s (48 atoms, 6 k-points) to 62 s (80 atoms, 12 k-points) on 16 vCPUs (AMD EPYC), summing to 31 min.", "r²SCAN DFPT permittivity and Born charges with their ground state (16 atoms, 72 k-points, 294-point k-mesh for the density and further k-points of its own for the field's response): 2.4 min on 16 vCPUs (AMD EPYC).", "phono3py and FourPhonon, phonon Boltzmann transport with three-phonon scattering and randomly sampled four-phonon processes, after a fit of force constants to given forces (16 atoms, 441 three-phonon q-points): 2.7 min on 16 vCPUs (AMD EPYC).", "Together these used 9.7 vCPU-hours."]}}